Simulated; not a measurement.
{"material": "amorphous Ta₁₆Zr₁₅La₅Te₆₄ oxide", "nominal_atomic_percent": {"La": 1.64, "O": 67.27, "Ta": 5.24, "Te": 20.95, "Zr": 4.91}, "how_its_cells_were_made": "The learned potential PET-MAD-S 1.6 cooled 6 melts of about 100 atoms (starting temperature 2800 to 3300 K) at 62 to 73 K/ps, with its pressure corrected to DFT's, to 45% of their starting temperature, and then to 300 K in a few ps. VASP, in r²SCAN+rVV10 without spin, then relaxed each glass's atoms and volume at 0 K. Springs kept the hot anions from pairing. So fast a quench leaves more disorder than a real glass has, and the composition may really crystallise or unmix.", "cell": "Number 5 of 6. One cell's values scatter about the glass's.", "atoms_in_the_cell": {"La": 1, "O": 66, "Ta": 5, "Te": 21, "Zr": 5}, "structure": {"method": "A learned potential's quench, last relaxed in r²SCAN+rVV10 by our DFT code.", "cubic_cell_side_angstrom": 11.541, "positions_angstrom": {"La": [[11.12, 9.65, 8.2]], "O": [[7.15, 1.14, 5.57], [9.63, 9.92, 10.57], [0.85, 1.72, 1.59], [9.23, 1.43, 3.56], [9.94, 1.83, 11.36], [9.26, 4.55, 3.88], [5.45, 5.07, 5.43], [0.48, 2.76, 10.56], [10.66, 8.07, 6.01], [4.36, 3.43, 3.11], [1.06, 10.29, 6.4], [7.96, 0.17, 8.06], [0.92, 5.26, 9.34], [6.77, 1.73, 0.78], [0.41, 2.62, 7.96], [4.04, 1.55, 0.09], [11.02, 0.36, 9.13], [5.56, 0.48, 9.6], [5.8, 3.38, 9.89], [9.39, 10.94, 1.62], [1.42, 10.5, 1.49], [9.85, 7.7, 3.32], [10.99, 10.05, 3.72], [4.47, 2.4, 5.53], [7.45, 7.14, 5.71], [3.16, 1.77, 8.73], [2.07, 9.64, 3.92], [9.04, 2.94, 5.84], [7.82, 10.19, 3.74], [2.98, 8.19, 0.82], [5.86, 1.14, 3.47], [7.21, 6.48, 10.29], [1.3, 4.56, 0.58], [5.43, 10.19, 4.75], [5.43, 0.23, 7.01], [5.05, 8.18, 9.68], [4.25, 8.36, 3.2], [3.57, 6.42, 7.54], [3.26, 10.41, 8.84], [7.52, 9.03, 0.75], [5.74, 6.67, 0.9], [6.35, 6.37, 7.88], [10.11, 7.27, 8.69], [1.03, 7.24, 2.61], [8.08, 6.08, 2.05], [8.72, 9.21, 7.57], [3.39, 5.65, 2.1], [1.4, 8.02, 8.25], [0.95, 9.62, 10.36], [5.54, 3.95, 1.04], [7.88, 1.86, 9.8], [3.08, 5.95, 10.91], [9.85, 5.3, 6.7], [1.87, 7.62, 5.55], [10.15, 4.52, 11.01], [9.43, 11.07, 5.68], [0.62, 7.09, 11.43], [1.8, 0.55, 10.66], [11.31, 5.82, 4.34], [3.32, 0.55, 2.53], [5.37, 10.37, 1.97], [1.95, 2.58, 4.11], [9.45, 7.12, 0.03], [3.2, 0.09, 5.27], [2.44, 3.54, 6.67], [3.73, 10.31, 11.3]], "Ta": [[1.98, 6.65, 1.12], [7.68, 7.17, 0.5], [3.67, 0.47, 10.17], [5.11, 0.57, 5.18], [9.42, 11.01, 3.6]], "Te": [[5.23, 5.4, 2.25], [10.0, 5.98, 2.67], [1.74, 6.55, 7.16], [10.55, 4.25, 5.35], [0.47, 11.08, 11.49], [1.97, 1.83, 7.26], [11.03, 3.22, 0.65], [7.87, 2.46, 4.43], [3.41, 3.77, 4.79], [2.21, 4.36, 10.4], [6.02, 9.14, 3.25], [10.52, 2.12, 9.34], [2.71, 9.77, 5.73], [1.56, 0.93, 3.14], [8.34, 10.69, 0.05], [6.51, 1.51, 8.36], [5.6, 6.76, 6.13], [7.84, 10.54, 6.55], [3.02, 8.95, 10.02], [7.18, 3.15, 11.1], [5.4, 6.34, 9.6]], "Zr": [[10.82, 6.3, 10.27], [5.01, 1.93, 1.82], [9.16, 7.22, 6.89], [0.21, 8.22, 4.25], [3.34, 9.8, 2.01]]}}, "density": {"method": "The volume that VASP's r²SCAN+rVV10 gave after the learned potential's quench.", "known_error": "It was 4% from the measured density (root mean square) in 45 oxide glasses and dense films.", "g_per_cm3": 5.65}, "thermal_conductivity": {"method": "Calculated by the harmonic theory of Allen and Feldman, in r²SCAN+rVV10 without spin, by our plane-wave PAW DFT code. That relaxed the cell's atoms again at its volume, to 0.003 eV/Å, and found its force constants by perturbation theory, at 500 eV and Γ. They were interpolated to 4×4×4 wavevectors, with the long-ranged forces of the Born charges. A mode's diffusivity sums its couplings to the others by the heat flux, and we gave that sum's delta function a Gaussian's standard deviation of 0.98 meV, which is four spacings of the lower half of the modes. The modes have Bose–Einstein statistics, and the structure is frozen at every temperature. Anharmonicity, the long free paths of sound waves, any electrons' heat and a film's interfaces are left out.", "known_error": "It usually reads low, and it failed its check on films. For about 55 bulk oxide glasses at room temperature, it gave a median 0.8 of the measured value, and 0.65 to 1.1 for eight in ten. About a quarter of those were measured as diffusivities, which we multiplied by our own heat capacities. For 19 oxide and nitride films the median was 0.8 too, but that range was 0.5 to 1.6, and it predicted the changes between one laboratory's films no better than assuming none. In–Zn and In–Ga–Zn oxides read 0.45 to 0.75, and no oxide of Hf or Zr could be checked. Other temperatures are nearly unchecked, and the cold values can be much lower still, as Si₃N₄'s was at 100 K.", "at_300_k_w_per_m_k": 0.507, "along_x_y_and_z_at_300_k_w_per_m_k": [0.499, 0.493, 0.53], "by_temperature_w_per_m_k": {"100 K": 0.288, "150 K": 0.372, "200 K": 0.431, "250 K": 0.475, "300 K": 0.507, "400 K": 0.549, "500 K": 0.573, "600 K": 0.588}}, "dielectric_response": {"method": "Perturbation theory in r²SCAN+rVV10 by our DFT code, on a shifted 2×2×2 mesh, with the ions' part from the harmonic modes at Γ. One soft mode can dominate that part in a cell.", "known_error": "These weren't themselves checked against measurements. In 356 oxide cells both constants were a median 2% above those of a method in VASP, whose static constant erred by about 25% against measured oxides. That one was 1.6 to 1.8 times too high for five of nine films with much La or Zr, and only 0.4 to 0.6 of the four highest measured constants, those of Nb₂O₅, SrTa₂O₆, LaLuO₃ and a bismuth borate.", "electronic_dielectric_constant": 4.26, "static_dielectric_constant": 18.8, "mean_born_charges_e": {"La": 4.65, "O": -2.26, "Ta": 6.09, "Te": 4.14, "Zr": 5.42}}, "run_times": ["r²SCAN+rVV10 relaxation, perturbation theory with a field and Allen–Feldman sums in our DFT code (98 atoms): 733 s on 16 vCPUs (AMD EPYC)."]}